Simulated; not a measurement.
{"formula": "RuO2", "space_group": "P4_2/mnm", "property": "the formation energy and the cohesive energy", "method": {"name": "the RPA on formation and cohesion, starting from the crystal as relaxed in r²SCAN", "program": "VASP 6.6.1", "as_run": ["VASP calculated the energy by the RPA, with exact exchange, on r²SCAN's orbitals, for the structure that r²SCAN relaxed, and moved no atom."], "by_quantity": ["formation energy, cohesive energy: RPA"], "in_general": "Exact exchange plus correlation in the random-phase approximation (RPA), on r²SCAN's orbitals, for the relaxed crystal, its elements and most free atoms, without vibrations. It takes metals and magnets. In our tests it missed 41 measured formation enthalpies by 0.05 eV per atom on average, and r²SCAN by 0.07. Twelve light insulators' cohesive energies were 0.1 to 0.4 eV per atom below the measurements in Goldzak et al. (2022). VASP gives the exchange and correlation energies. In a second check, our DFT code repeats them for the crystal and most elements, but no free atom. Our own scripts combine and extrapolate runs with several cutoffs, k-meshes, boxes and frozen cores.", "caveats": ["In our tests on six magnetic compounds with O, S or F and no f element, VASP's RPA missed the measured formation enthalpies by 0.05 eV per atom on average (r²SCAN by 0.08), and bound NiO 0.12 too weakly.", "The error is judged from the changes with the k-mesh and from tests against a second program. The cohesive energy's error also has an allowance for the free atoms, which is largest, and partly a guess, for an open d shell. Both errors leave out the RPA's own error.", "The ground state's runs didn't search the filling of the open d or f shell, so a state of lower energy, perhaps with a gap, may have been missed.", "The RPA's orbitals, r²SCAN's and not PBEsol's, were chosen here partly because they matched measured energies and volumes slightly better, in tests that may have included this crystal."]}, "notes": ["VASP calculated the energy by the RPA, with exact exchange, on r²SCAN's orbitals, for the structure that r²SCAN relaxed, and moved no atom.", "In our tests on six magnetic compounds with O, S or F and no f element, VASP's RPA missed the measured formation enthalpies by 0.05 eV per atom on average (r²SCAN by 0.08), and bound NiO 0.12 too weakly. Our DFT code's RPA bound NiO and MnO 0.03 and 0.09 more weakly than VASP's did, so a formation energy's error allows 0.03 eV for each μB.", "The error is judged from the changes with the k-mesh and from tests against a second program. The cohesive energy's error also has an allowance for the free atoms, which is largest, and partly a guess, for an open d shell. Both errors leave out the RPA's own error. The calculations went as far as 80 k-points for RuO₂."], "structure": {"cell": {"a": 4.497, "c": 3.11}, "sites": [["Ru", "2a", 0, 0, 0], ["O", "4f", 0.3045, 0.3045, 0]], "relaxed_in": "r²SCAN", "starting_structure": "a measured one from the Crystallography Open Database"}, "values": {"formation_energy_by_the_RPA_in_eV_per_atom": -1.01, "cohesive_energy_by_the_RPA_in_eV_per_atom": 4.84}, "notes_on_the_results": {"notes": ["Formation energy by the RPA: −1.01 ± 0.04 eV per atom, from hcp Ru (space group P6_3/mmc) and O₂ molecules, whose energies were found beforehand. Solid Ru is as r²SCAN+rVV10 relaxed it.", "r²SCAN itself gives a formation energy of −1.193 eV per atom.", "Cohesive energy by the RPA: 4.84 ± 0.10 eV per atom, from free atoms, without zero-point motion. For comparison, it gives 6.6 ± 0.3 for hcp Ru and 2.46 for O₂ molecules, in eV per atom.", "r²SCAN itself gives a cohesive energy of 5.19 eV per atom.", "RuO₂ was run with spin, in the magnetic order that it was relaxed in, and r²SCAN's orbitals give it up to 1.0 μB on an atom."], "on_the_method": {"uncertainty_of_the_calculation": {"formation energy": "0.04 eV per atom", "cohesive energy": "0.1 eV per atom"}}}, "run_times": {"this_calculation": ["Choice of k-meshes: 1 s on 4 vCPUs (AMD EPYC).", "VASP, r²SCAN ground state, 2 runs (6 atoms, spin-polarised): 24 s (12 k-points) and 16 min (18×18×18 k-mesh) on 16 vCPUs (AMD EPYC).", "VASP, RPA@r²SCAN total energy with its ground state (6 atoms, 12 k-points, 540 eV cutoff, all bands, 360 eV response cutoff, spin-polarised): 18 min on 32 vCPUs (Intel Xeon).", "VASP, RPA@r²SCAN total energy at reduced cutoffs with its ground state, 2 runs (6 atoms, 400 eV cutoff, bands to 220 eV, 150 eV response cutoff, spin-polarised): 2.2 min (12 k-points) and 4.8 min (36 k-points) on 16 vCPUs.", "VASP, RPA@r²SCAN total energy at reduced cutoffs with its ground state (6 atoms, 80 k-points, 400 eV cutoff, bands to 220 eV, 150 eV response cutoff, spin-polarised): 9.4 min on 32 vCPUs (AMD EPYC).", "Together these used 21 vCPU-hours."]}}